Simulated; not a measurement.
{"formula": "KH4F5", "space_group": "I4_1/a", "property": "effective masses", "method": {"name": "r²SCAN without spin–orbit coupling or phonons, as the bare bands' conductivity masses, averaged over each edge's carriers at 300 K", "program": "The DFT code and BoltzTraP2 26.3.1", "known_error": "We have no test on bands as narrow as its holes', whose masses depend strongly on the functional, and whose real carriers often hop as small polarons, while in our tests the electrons' masses of 12 semiconductors were 8% off HSE06's."}, "notes": ["A carrier's mass is the harmonic mean over directions.", "The distance to the next band is the least at one k-point, among the states within 0.1 eV of the edge.", "Coordinates of k are in the reciprocal axes of the conventional cell.", "The remaining notes are on the crystal's structure and ground state.", "The gap of a halide in r²SCAN is typically 25 to 35% too narrow, by our tests."], "caution": "Some of these results are doubtful; see the notes after them.", "values": {"electron_mass_mₑ": 0.64, "electron_density_of_states_mass_mₑ": 0.64, "effective_density_of_conduction_states_at_300_K_per_cm3": 1.3e+19, "conduction_bottom_at": "Γ", "distance_to_the_next_conduction_band_eV": 2.84, "hole_mass_mₑ": 31, "hole_masses_by_direction_mₑ": {"in the ab plane": 32, "along c": 31}, "hole_density_of_states_mass_mₑ": 31, "effective_density_of_valence_states_at_300_K_per_cm3": 4.4e+21, "valence_top_at": "zone-boundary point k = (0, 0, 1)", "distance_to_the_next_valence_band_eV": 0.0}, "structure": {"origin_choice": 2, "cell": {"a": 6.216, "c": 12.79}, "sites": [["K", "4a", 0, 0.25, 0.125], ["H", "16f", 0.1218, 0.096, 0.6885], ["F", "4b", 0, 0.25, 0.625], ["F", "16f", 0.2045, 0.4927, 0.2714]], "relaxed_in": "r²SCAN", "starting_structure": "a calculated one from the Materials Project"}, "ground_state": {"method": "r²SCAN", "program": "dft", "energy_above_hull_meV_per_atom": 0, "magnetic_order": "none"}, "notes_on_the_results": {"notes": ["Two bands meet at the valence top.", "HSE06 puts the valence top near k = (0.33, 0.33, 0), so the holes' masses may differ from these.", "A check of the slopes at some points suggests that the interpolation makes the holes about 9% too heavy.", "The remaining notes are on the crystal's structure and ground state.", "The crystal's relaxation moved far from the starting structure."]}, "run_times": {"this_property": ["r²SCAN single point with band energies (20 atoms, 36 k-points, bands at 34 k-points): 12 s on 4 vCPUs (AMD EPYC).", "r²SCAN single point with band energies, 4 runs (20 atoms, 36 k-points): from 6 s (bands at 81 k-points) to 19 s (bands at 320 k-points) on 16 vCPUs (AMD EPYC), summing to 48 s.", "BoltzTraP2, band interpolation and Boltzmann transport (20 atoms, 17 bands, 216 irreducible k-points): 9 s on 4 vCPUs (AMD EPYC).", "Together these used 14 vCPU-minutes."]}}